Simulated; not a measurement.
{"formula": "LiAg2PuO4", "space_group": "P2/m", "property": "band gap", "method": {"name": "HSE06, without phonons or spin–orbit coupling", "program": "dft", "known_error": "We have no test on such magnets, and in our tests on four magnetic dioxides of actinides HSE06 missed the measured gap by 0.3 eV on average."}, "notes": ["Whether the gap is direct is judged in the zone of the magnetic cell, which is twice as large as the crystal's primitive cell and folds its bands.", "Spin–orbit coupling, which is left out, splits a partly filled f shell, and may change this gap markedly.", "The remaining notes are on the crystal's structure and ground state.", "A partly filled 5f shell has several states in r²SCAN, and a calculation can end in one that is up to 0.1 eV per atom above the lowest, with another gap and another ranking of the magnetic orders.", "r²SCAN puts the filled 5f levels of plutonium too high and the empty ones too low, so the real gap may be much wider than r²SCAN's, as it was by 1.5 to 2 eV in our tests of three dioxides.", "r²SCAN can choose the wrong magnetic order, or give one to a crystal that really has none."], "caution": "The crystal's structure or ground state is in some doubt; see the notes after the results.", "structure": {"cell": {"a": 5.21, "b": 3.527, "c": 6.559, "beta": 107.63}, "sites": [["Li", "1a", 0, 0, 0], ["Ag", "1f", 0, 0.5, 0.5], ["Ag", "1g", 0.5, 0, 0.5], ["Pu", "1e", 0.5, 0.5, 0], ["O", "2m", 0.3972, 0, 0.1715], ["O", "2n", 0.1158, 0.5, 0.83]], "relaxed_in": "r²SCAN", "starting_structure": "a calculated one from the Alexandria database"}, "values": {"band_gap_eV": 2.5, "gap_type": "indirect", "least_direct_gap_eV": 2.54, "band_gap_with_spin_orbit_eV": null}, "ground_state": {"method": "r²SCAN", "program": "dft", "energy_above_hull_meV_per_atom": 28, "band_gap_eV": 1.0, "band_gap_with_spin_orbit_eV": 0.99, "magnetic_order": "antiferromagnetic"}, "notes_on_the_results": {"notes": ["HSE06 with spin–orbit coupling isn't set up here for magnets. The change that the coupling makes in r²SCAN would leave a gap of 2.48 eV, but what it does to this partly filled shell there needn't hold in HSE06.", "The remaining notes are on the crystal's structure and ground state.", "The ground state's moments on plutonium are the spins alone, without the orbital moments that spin–orbit coupling brings. The real moments on plutonium, and their order, may be quite different, or they may vanish."]}, "run_times": {"this_property": ["HSE06 single point with band energies, 2 runs (16 atoms, 36 k-points, bands at 6 k-points, spin-polarised): 6.7 to 14 min each on 16 vCPUs (Intel Xeon).", "PBEsol+U single point, 2 runs (16 atoms, 12 k-points, spin-polarised): 16 to 19 s each on 4 vCPUs (Intel Xeon).", "PBEsol+U search for the lowest filling of the orbitals (16 atoms, 12 k-points, spin-polarised, light settings): 2.5 min on 4 vCPUs (Intel Xeon).", "Together these used 5.7 vCPU-hours."]}}